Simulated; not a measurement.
{"formula": "BaCa2VF8", "space_group": "P2/m", "property": "band gap", "method": {"name": "HSE06, without phonons or spin–orbit coupling", "program": "dft", "known_error": "In our tests on 44 magnetic insulators of 3d metals, HSE06 missed the measured gap, mostly an edge of absorption, by 0.7 eV on average, and was usually too wide."}, "notes": ["The least direct gap is taken within one spin.", "Excitations within a partly filled d shell can absorb light far below this gap.", "Coordinates of k are in the reciprocal axes of the conventional cell.", "The remaining notes are on the crystal's structure and ground state.", "r²SCAN+U can choose the wrong magnetic order, or give one to a crystal that really has none."], "caution": "The crystal's structure or ground state is in some doubt; see the notes after the results.", "values": {"band_gap_eV": 3.62, "gap_type": "indirect, but nearly direct", "valence_top_at": "zone-boundary point k = (0, 0.5, 0.5)", "conduction_bottom_at": "Γ", "least_direct_gap_eV": 3.65, "least_direct_gap_at": "Γ", "sizes_of_the_largest_moments_within_atomic_spheres_μB": {"V": 2.34}}, "structure": {"cell": {"a": 4.169, "b": 7.606, "c": 5.529, "beta": 94.06}, "sites": [["Ba", "1a", 0, 0, 0], ["Ca", "2l", 0.5, 0.269, 0.5], ["V", "1b", 0, 0.5, 0], ["F", "2m", 0.5118, 0, 0.2765], ["F", "2n", 0.4245, 0.5, 0.2393], ["F", "4o", 0.0496, 0.2866, 0.745]], "relaxed_in": "r²SCAN+U (U = 1 eV on V)", "starting_structure": "a calculated one from the Alexandria database"}, "ground_state": {"method": "r²SCAN+U", "program": "dft", "energy_above_hull_meV_per_atom": 100, "band_gap_eV": 2.62, "magnetic_order": "ferromagnetic", "kind_of_order_is_decided_in_this_method": false}, "notes_on_the_results": {"notes": ["Both edges belong to the majority spin.", "The remaining notes are on the crystal's structure and ground state.", "The magnetic order is undecided, since the lowest states are too close to rank with confidence.", "The gap depends on the order: in r²SCAN+U and on the same k-points, another state, with opposed spins and no net moment, has a gap that is 0.06 eV wider."]}, "run_times": {"this_property": ["HSE06 single point with band energies (12 atoms, 40 k-points, bands at 4 k-points, spin-polarised): 24 s on 16 vCPUs (AMD EPYC)."]}}